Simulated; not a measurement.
{"formula": "Sr5Pd4", "space_group": "C2/m", "property": "plasma frequency and Fermi velocity", "method": {"name": "r²SCAN", "program": "The DFT code and BoltzTraP2 26.3.1", "known_error": "In our tests on 28 metals, its plasma frequencies missed the measured ones by 13% in the median and were mostly too high, most of all in the magnets Fe and FeSn, at 1.7 and 2.6 times the measured."}, "notes": ["BoltzTraP2 interpolated the bands from 614 irreducible k-points. The sums over the Fermi surface are at 300 K, without spin–orbit coupling. The plasma frequency is Drude's, unscreened. All electrons are taken to have one mean free path λ, which isn't calculated. Correlations that make electrons heavier are left out.", "These are the figures of the magnetic order that is given, and can change much with that order."], "caution": "The crystal's structure or ground state is in some doubt; see the notes after the results.", "values": {"plasma_frequency_eV": 2.64, "rms_fermi_velocity_1e5_m_per_s": 4.99, "resistivity_times_mean_free_path_1e-16_ohm_m2": 38.6, "lowest_plasma_frequency_eV": 2.14, "highest_plasma_frequency_eV": 3.24, "resistivity_times_mean_free_path_along_best_axis_1e-16_ohm_m2": 27.9, "resistivity_times_mean_free_path_along_worst_axis_1e-16_ohm_m2": 53.5, "spin_polarisation_of_current_percent": -16}, "structure": {"cell": {"a": 11.49, "b": 4.205, "c": 11.646, "beta": 105.48}, "sites": [["Sr", "2a", 0, 0, 0], ["Sr", "4i", 0.1121, 0, 0.401], ["Sr", "4i", 0.2152, 0, 0.7941], ["Pd", "4i", 0.4013, 0, 0.3975], ["Pd", "4i", 0.4953, 0, 0.199]], "relaxed_in": "r²SCAN", "starting_structure": "a calculated one from the Alexandria database"}, "ground_state": {"method": "r²SCAN", "program": "dft", "energy_above_hull_meV_per_atom": 22, "magnetic_order": "ferromagnetic", "kind_of_order_is_decided_in_this_method": false}, "notes_on_the_results": {"notes": ["The plasma frequency is 3.24 eV at 14° from [10−1], 2.42 along b and 2.14 at 15° from [101], with a root mean square of 2.64.", "The resistivity times λ is 27.9 × 10⁻¹⁶ Ω m² at 11° from [10−1], 43.0 along b and 53.5 at 12° from [101], with a harmonic mean of 38.6.", "The mean plasma frequency is 1.71 eV for the majority spin and 2.01 eV for the minority spin, which add in squares. In these sums the two spins have 0.11 and 0.21 states per eV and atom, with root-mean-square velocities of 5.56 and 4.67 × 10⁵ m/s. With one relaxation time, the current's spin polarisation is 16%, in favour of the minority spin.", "The remaining notes are on the crystal's structure and ground state.", "Another structure of this formula, one built by analogy with a form of Sr₅Pt₄, in space group Pnma, lies 17 meV per atom below the crystal.", "The magnetic order is undecided, since no order with opposed spins was tried. DFT often gives a metal weak moments that the real one lacks, so this one's may not be real."]}, "run_times": {"this_property": ["r²SCAN single point with band energies, 5 runs (9 atoms, 384 k-points, spin-polarised): from 48 s (bands at 85 k-points) to 62 s (bands at 320 k-points) on 16 vCPUs (Intel Xeon), summing to 4.7 min.", "BoltzTraP2, band interpolation and Boltzmann transport, 3 runs (9 atoms, 8 bands): from 4 s (85 irreducible k-points) to 5 s (614 irreducible k-points) on 4 vCPUs (Intel Xeon), summing to 13 s.", "Together these used 76 vCPU-minutes."]}}